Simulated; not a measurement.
{"formula": "Sr2Pd7In12", "space_group": "P-6", "property": "plasma frequency and Fermi velocity", "method": {"name": "r²SCAN", "program": "The DFT code and BoltzTraP2 26.3.1", "known_error": "In our tests on 28 metals, its plasma frequencies missed the measured ones by 13% in the median and were mostly too high, most of all in the magnets Fe and FeSn, at 1.7 and 2.6 times the measured."}, "notes": ["BoltzTraP2 interpolated the bands from 1029 irreducible k-points. The sums over the Fermi surface are at 300 K, without spin–orbit coupling. The plasma frequency is Drude's, unscreened. All electrons are taken to have one mean free path λ, which isn't calculated. Correlations that make electrons heavier are left out."], "values": {"plasma_frequency_eV": 3.77, "rms_fermi_velocity_1e5_m_per_s": 5.73, "resistivity_times_mean_free_path_1e-16_ohm_m2": 22.0, "lowest_plasma_frequency_eV": 2.57, "highest_plasma_frequency_eV": 5.42, "resistivity_times_mean_free_path_along_best_axis_1e-16_ohm_m2": 11.5, "resistivity_times_mean_free_path_along_worst_axis_1e-16_ohm_m2": 40.5}, "structure": {"cell": {"a": 10.865, "c": 4.438}, "sites": [["Sr", "1a", 0, 0, 0], ["Sr", "1d", "1/3", "2/3", 0.5], ["Pd", "1e", "2/3", "1/3", 0], ["Pd", "3j", 0.0279, 0.4542, 0], ["Pd", "3k", 0.2485, 0.235, 0.5], ["In", "3j", 0.1436, 0.7458, 0], ["In", "3j", 0.3749, 0.1954, 0], ["In", "3k", 0.0257, 0.2801, 0.5], ["In", "3k", 0.5435, 0.4195, 0.5]], "relaxed_in": "r²SCAN", "starting_structure": "a calculated one from the Alexandria database"}, "ground_state": {"method": "r²SCAN", "program": "dft", "energy_above_hull_meV_per_atom": 32, "magnetic_order": "none"}, "notes_on_the_results": {"notes": ["The plasma frequency is 2.57 eV in the ab plane and 5.42 along c, with a root mean square of 3.77. On their own k-mesh, these sums have 0.36 states per eV and atom at the Fermi level.", "The resistivity times λ is 40.5 × 10⁻¹⁶ Ω m² in the ab plane and 11.5 along c, with a harmonic mean of 22.0."]}, "run_times": {"this_property": ["r²SCAN single point with band energies, 10 runs (21 atoms, 144 k-points): from 38 s (bands at 154 k-points) to 4.3 min (bands at 320 k-points) on 16 vCPUs, summing to 22 min.", "BoltzTraP2, band interpolation and Boltzmann transport, 5 runs (21 atoms): from 3 s (11 bands, 30 irreducible k-points) to 9 s (12 bands, 1,029 irreducible k-points) on 4 vCPUs (AMD EPYC), summing to 27 s.", "Together these used 5.8 vCPU-hours."]}}